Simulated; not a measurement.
{"formula": "Re4Xe3O10F14", "space_group": "P-1", "property": "effective masses", "method": {"name": "r²SCAN+rVV10 without spin–orbit coupling or phonons, as the bare bands' conductivity masses, averaged over each edge's carriers at 300 K", "program": "The DFT code and BoltzTraP2 26.3.1"}, "notes": ["A carrier's mass is the harmonic mean over directions.", "The distance to the next band is the least at one k-point, among the states within 0.1 eV of the edge.", "A density-of-states mass gives the effective density of states at 300 K, and can lie under the conductivity mass where a band isn't parabolic.", "Spin–orbit coupling on its heavy atoms can change the masses markedly.", "Values are capped at 50 mₑ. A heavier mass is only rough, and the interpolation's noise can make it far too light.", "Coordinates of k are in the reciprocal axes of the conventional cell.", "The remaining notes are on the crystal's structure and ground state.", "In a crystal of molecules, the gap in r²SCAN+rVV10 was typically 35 to 45% narrower than by G₀W₀ in our tests."], "values": {"electron_mass_mₑ": 12, "electron_masses_by_direction_mₑ": {"at 20° from the normal to the ab plane": 5.8, "at 14° from b": 14, "at 28° from a": "over 50"}, "electron_density_of_states_mass_mₑ": 9.6, "effective_density_of_conduction_states_at_300_K_per_cm3": 7.4e+20, "conduction_bottom_at": "zone-boundary point k = (0.5, 0, 0)", "distance_to_the_next_conduction_band_eV": 0.34, "hole_mass_mₑ": 14, "hole_masses_by_direction_mₑ": {"along [10−1]": 4.8, "at 15° from [101]": "over 50", "at 5° from the normal to the ac plane": "over 50"}, "hole_density_of_states_mass_mₑ": 15, "effective_density_of_valence_states_at_300_K_per_cm3": 1.4e+21, "valence_top_at": "zone-boundary point k = (0, 0, 0.5)", "distance_to_the_next_valence_band_eV": 0.37}, "structure": {"cell": {"a": 7.673, "b": 8.111, "c": 9.865, "alpha": 90.45, "beta": 71.07, "gamma": 61.31}, "sites": [["Re", "2i", 0.0245, 0.4883, 0.2559], ["Re", "2i", 0.438, 0.8174, 0.2064], ["Xe", "1a", 0, 0, 0], ["Xe", "2i", 0.3371, 0.8383, 0.6305], ["O", "2i", 0.0929, 0.3207, 0.1151], ["O", "2i", 0.175, 0.9829, 0.2612], ["O", "2i", 0.2248, 0.3787, 0.3165], ["O", "2i", 0.2523, 0.7676, 0.8222], ["O", "2i", 0.4894, 0.7082, 0.0411], ["F", "2i", 0.1207, 0.6282, 0.1379], ["F", "2i", 0.1419, 0.2722, 0.6092], ["F", "2i", 0.1729, 0.5609, 0.612], ["F", "2i", 0.2532, 0.35, 0.812], ["F", "2i", 0.4067, 0.6371, 0.3097], ["F", "2i", 0.4353, 0.9136, 0.3999], ["F", "2i", 0.4623, 0.0179, 0.8571]], "relaxed_in": "r²SCAN+rVV10", "starting_structure": "a calculated one from the Materials Project"}, "ground_state": {"method": "r²SCAN+rVV10", "program": "dft", "energy_above_hull_meV_per_atom": 136, "magnetic_order": "none"}, "notes_on_the_results": {"notes": ["Electrons, whose edge lies at the zone-boundary point k = (0.5, 0, 0): 5.79 mₑ at 20° from the normal to the ab plane, 13.5 at 14° from b and 82 at 28° from a, with a harmonic mean of 11.6. Their density-of-states mass, with all bands and valleys, is 9.58 mₑ. At the edge's own wavevector, the next band lies 0.55 eV higher. Among the states within 0.1 eV of the edge, that vertical distance falls to about 0.34 eV.", "The valence band comes within 0.02 eV of its top at the zone-boundary point k = (0.5, 0, 0) too.", "Holes, whose edge lies at the zone-boundary point k = (0, 0, 0.5): 4.81 mₑ along [10−1], 380 at 15° from [101] and 1200 at 5° from the normal to the ac plane, with a harmonic mean of 14.2. Their band comes within 0.02 eV of that edge at the zone-boundary point k = (0.5, 0, 0), where the gap counts as direct. Their density-of-states mass, with all bands and valleys, is 14.9 mₑ. At the edge's own wavevector, the next band lies 0.54 eV lower. Among the states within 0.1 eV of the edge, that vertical distance falls to about 0.37 eV."], "on_the_method": {"known_error": "We have no test on crystals of molecules or on bands as narrow as its electrons' and holes', whose masses depend strongly on the functional, and whose real carriers often hop as small polarons."}}, "run_times": {"this_property": ["r²SCAN+rVV10 single point with band energies, 4 runs (31 atoms, 3×3×3 k-mesh): from 26 s (bands at 294 k-points) to 2.8 min (bands at 320 k-points) on 16 vCPUs, summing to 5.8 min.", "BoltzTraP2, band interpolation and Boltzmann transport (31 atoms, 4 bands, 324 irreducible k-points): 4 s on 4 vCPUs (AMD EPYC).", "Together these used 93 vCPU-minutes."]}}